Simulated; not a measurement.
{"formula": "CaLa3Rh8", "space_group": "R3m", "property": "orbital make-up of the electronic states", "method": {"name": "r²SCAN, with Löwdin's projections of the states", "program": "our DFT code", "known_error": "In our tests on 61 crystals, our DFT code and VASP agreed within 0.05 eV on a centre and 1 point on a share nine times in ten, but another choice of orbitals often changes a share by 10 to 60% of itself, and typically moves a centre by 0.1 eV, or by 0.3 for an early metal's d and 0.7 for a metal's p."}, "notes": ["Our DFT code projects the states on free atoms' orbitals, made orthogonal by Löwdin's method, and our own script averages over energy, so counts and shares are approximate.", "A shell's centre is the mean energy of the middle 80% of its filled states, over all its element's atoms, and its marks are the means around their 10% and 90% points. Its count includes its share of the bonds, so a formally empty shell has one too.", "Energies are from the Fermi level, and states are counted down to −12 eV, or −17 for La 5d. A shell may have gaps between its marks, so its centre is a mean and needn't be a level. Weight in a distant band can pull a mark far out, and the centre too.", "Densities of states are of both spins, and are converged to about 5%, except beside narrow peaks and in dips. Those at the Fermi level are averaged over about 0.1 eV, so beside a steep edge they take in its tail.", "The rest of the states lies in shells that aren't named, such as most elements' outer s, or in no orbital, as between the atoms. Most metals' empty p shells aren't projected on, so their neighbours' counts and shares take in part of that weight.", "The empty d shell of Ca is projected on for the shares, and not for the counts.", "The d shells of Ca and La are wide enough to take in part of the neighbours' states, so their weight in the filled states and at the Fermi level can be too high.", "The f shell of La is empty in the free atom, so its count is mixed in from other states, and its weight in the filled states and at the Fermi level depends much on the projection."], "structure": {"cell": {"a": 5.388, "c": 26.419}, "sites": [["Ca", "3a", 0, 0, 0], ["La", "3a", 0, 0, 0.1236], ["La", "3a", 0, 0, 0.5016], ["La", "3a", 0, 0, 0.6279], ["Rh", "3a", 0, 0, 0.3133], ["Rh", "3a", 0, 0, 0.8132], ["Rh", "9b", 0.1662, 0.8338, 0.3961], ["Rh", "9b", 0.1668, 0.8332, 0.897]], "relaxed_in": "r²SCAN", "starting_structure": "a calculated one from the Alexandria database"}, "values": {"filled_shells": {"La 5d": {"electrons_per_atom": 2.2, "centre_eV": -2.5, "lower_mark_eV": -4.2, "upper_mark_eV": -0.8}, "La 4f": {"electrons_per_atom": 0.2, "centre_eV": -1.7, "lower_mark_eV": -3.5, "upper_mark_eV": -0.5}, "Rh 4d": {"electrons_per_atom": 8.3, "centre_eV": -2.23, "lower_mark_eV": -4.0, "upper_mark_eV": -0.6}}, "states_at_the_fermi_level_per_eV_per_atom": 0.61, "mean_states_per_eV_per_atom_in_ranges_from_the_fermi_level": {"−1.5 to 0 eV": 1.46, "−0.3 to 0 eV": 1.06, "0 to 0.3 eV": 0.48, "0 to 1.5 eV": 0.53}, "shares_at_the_fermi_level_percent": {"Rh 4d": 74, "La 5d": 15, "Ca 3d": 2, "La 4f": 2, "the rest": 8}, "states_at_the_fermi_level_per_eV_per_atom_of_its_element": {"Ca 3d": 0.17, "La 5d": 0.36, "La 4f": 0.04, "Rh 4d": 0.67}}, "ground_state": {"method": "r²SCAN", "program": "our DFT code", "energy_above_hull_meV_per_atom": 0, "magnetic_order": "none"}, "notes_on_the_results": {"notes": ["Within 1.5 eV of the Fermi level the density of states, per eV and atom and averaged over about 0.1 eV, is highest (2.88) at −0.85 eV. It stays above half of that from −1.13 to −0.63 eV. Within 1.5 eV of the Fermi level it is lowest (0.35) at +1.45 eV."]}, "run_times": {"this_property": ["Our DFT code, r²SCAN single point with density of states, 2 runs (12 atoms, 8×8×8 k-mesh, 14×14×14 k-mesh for the density of states): 81 to 94 s each on 16 vCPUs (AMD EPYC).", "Of these, the runs added for the analysis of the shells (methods run: r²SCAN) used 25 vCPU-minutes.", "Of these, the runs added for the analysis of the Fermi level (methods run: r²SCAN) used 22 vCPU-minutes.", "A calculation may also rest on runs that weren't added for it."]}}